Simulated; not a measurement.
{"formula": "Y2Pd5Ga3", "space_group": "Cmc2_1", "property": "electric field gradients and quadrupole couplings", "method": {"name": "r²SCAN", "program": "our DFT code", "known_error": "In our tests on 74 crystals, 83 quadrupole couplings of various elements lay typically 10% from the measured ones, and within 25% four times in five, though small ones can be far off."}, "notes": ["The gradients are for atoms at rest. Vzz is the tensor's principal value of largest size. A coupling is the size of eQVzz/h, for the isotope's tabulated quadrupole moment Q (Stone, IAEA, INDC(NDS)-0833, 2021). A site's number counts its element's sites in the structure's order."], "caution": "Some of these results are doubtful; see the notes after them.", "structure": {"cell": {"a": 4.154, "b": 24.827, "c": 6.746}, "sites": [["Y", "4a", 0, 0.0263, 0], ["Y", "4a", 0, 0.3243, 0.0467], ["Pd", "4a", 0, 0.0975, 0.6244], ["Pd", "4a", 0, 0.1964, 0.87], ["Pd", "4a", 0, 0.2268, 0.2944], ["Pd", "4a", 0, 0.3814, 0.4574], ["Pd", "4a", 0, 0.4417, 0.8176], ["Ga", "4a", 0, 0.1265, 0.2273], ["Ga", "4a", 0, 0.2829, 0.5961], ["Ga", "4a", 0, 0.4563, 0.1904]], "relaxed_in": "r²SCAN", "starting_structure": "a calculated one from the Alexandria database"}, "values": {"sites": {"Y1": {"Vzz_1e21_V_per_m2": -2.46, "asymmetry": 0.68}, "Y2": {"Vzz_1e21_V_per_m2": 3.36, "asymmetry": 0.61}, "Pd1": {"Vzz_1e21_V_per_m2": -4.22, "asymmetry": 0.59, "isotope": "105Pd", "quadrupole_coupling_size_MHz": 67.3, "highest_NQR_line_MHz": 19.0}, "Pd2": {"Vzz_1e21_V_per_m2": -3.94, "asymmetry": 0.61, "isotope": "105Pd", "quadrupole_coupling_size_MHz": 62.9, "highest_NQR_line_MHz": 17.7}, "Pd3": {"Vzz_1e21_V_per_m2": 7.78, "asymmetry": 0.26, "isotope": "105Pd", "quadrupole_coupling_size_MHz": 124, "highest_NQR_line_MHz": 36.7}, "Pd4": {"Vzz_1e21_V_per_m2": -4.49, "asymmetry": 0.3, "isotope": "105Pd", "quadrupole_coupling_size_MHz": 71.7, "highest_NQR_line_MHz": 21.1}, "Pd5": {"Vzz_1e21_V_per_m2": -5.46, "asymmetry": 0.8, "isotope": "105Pd", "quadrupole_coupling_size_MHz": 87.1, "highest_NQR_line_MHz": 23.8}, "Ga1": {"Vzz_1e21_V_per_m2": -3.9, "asymmetry": 0.1, "Vzz_axis": "at 26° to its shortest bond (to Pd)", "isotope": "69Ga", "quadrupole_coupling_size_MHz": 16.1, "highest_NQR_line_MHz": 8.07}, "Ga2": {"Vzz_1e21_V_per_m2": 5.66, "asymmetry": 0.5, "Vzz_axis": "at 49° to its shortest bond (to Pd)", "isotope": "69Ga", "quadrupole_coupling_size_MHz": 23.4, "highest_NQR_line_MHz": 12.2}, "Ga3": {"Vzz_1e21_V_per_m2": -1.89, "asymmetry": 0.79, "Vzz_axis": "towards a neighbouring Pd", "isotope": "69Ga", "quadrupole_coupling_size_MHz": 7.83, "highest_NQR_line_MHz": 4.3}}}, "ground_state": {"method": "r²SCAN", "program": "our DFT code", "energy_above_hull_meV_per_atom": 37, "magnetic_order": "none"}, "notes_on_the_results": {"notes": ["By Löwdin's projections, Ga1's p orbital along the axis of Vzz holds 0.84 electrons, and the two across it 0.75 each on average; Ga2's p orbital along the axis of Vzz holds 0.69 electrons, and the two across it 0.79 each on average; Ga3's p orbital along the axis of Vzz holds 0.86 electrons, and the two across it 0.78 each on average. These counts move charge from anions to cations, so they compare only between sites with like neighbours, and to about 0.03 electron. In our tests an imbalance of under 0.2 electron followed the gradient poorly.", "The gradient at Pd1, Pd2, Pd3, Pd4 and Pd5 is what is left of large parts that cancel. In our repeats of gradients over 0.3 × 10²¹ V/m² that passed our other checks, our DFT code's and VASP's sizes differed by over a quarter at 3 of 36 sites of Pd and 12 of 55 of Pt.", "At Y1, Y2, Pd1, Pd2, Pd3, Pd4 and Pd5, a coarser mesh of k-points may change the gradient by up to a quarter, or by 0.04 × 10²¹ V/m² where it is small.", "Where the asymmetry is near 1, Vzz's sign and axis say little."]}, "run_times": {"this_property": ["Our DFT code, r²SCAN single point with electric field gradients, 2 runs (20 atoms): 48 s (336 k-points) and 95 s (560 k-points) on 16 vCPUs (Intel Xeon).", "Our DFT code, r²SCAN single point (20 atoms, 336 k-points): 77 s on 16 vCPUs (Intel Xeon).", "Together these used 59 vCPU-minutes."]}}